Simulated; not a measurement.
{"formula": "LaPd2F11", "space_group": "I4/mcm", "property": "infrared spectrum", "method": {"name": "r²SCAN, from the harmonic vibrations at Γ and the Born charges", "program": "dft", "known_error": "In our tests of r²SCAN on 200 measured infrared and Raman lines of 41 crystals, half of the frequencies were within 1.6% and nine in ten within 7%, soft ones worst, but no intensity was compared with a measurement."}, "notes": ["By symmetry, the optical modes are 5A1g + 5B1g + 5B2g + 9Eg, seen in Raman spectra alone; 6A2u + 12Eu, seen in infrared spectra alone; and 3A1u + 6A2g + 6B1u + 3B2u, seen in neither.", "Only a few kinds of bond are examined in naming a mode's motion, so it may also stretch others.", "The lines are at their harmonic, transverse frequencies, and a negative one is imaginary. Stability away from Γ wasn't calculated. Intensities are areas, averaged over directions and for a mole of the formula as it's written. A relative one has the largest as 100, and is null where symmetry forbids the line. Brackets give the direction of the field that is absorbed. Only the main shares of the kinetic energy are given.", "The remaining notes are on the crystal's structure and ground state.", "In our tests on compounds of Rh, Ir, Pd, Pt or Au with oxygen or a halogen, the gap in r²SCAN was typically 30 to 50% narrower than HSE06's, which may itself be too wide."], "caution": "Some of these results are doubtful; see the notes after them.", "values": {"infrared_active_lines": 18, "strongest_line_cm-1": null, "as_calculated_for_the_unstable_structure": {"strongest_line_cm-1": 549, "its_intensity_km_per_mol": 1514, "total_intensity_km_per_mol": 4994, "highest_polar_longitudinal_frequency_cm-1": 690, "lines": [{"frequency_cm-1": -61, "symmetry": "B1u", "relative_intensity": null, "raman_active": false, "kinetic_energy": "F 100%", "motion": "bends Pd₂F₁₁ groups"}, {"frequency_cm-1": -45, "symmetry": "A2u (∥ c)", "relative_intensity": 0, "raman_active": false, "kinetic_energy": "F 99%", "motion": "bends Pd₂F₁₁ groups"}, {"frequency_cm-1": 53, "symmetry": "B2u", "relative_intensity": null, "raman_active": false, "kinetic_energy": "F 100%", "motion": "bends Pd₂F₁₁ groups"}, {"frequency_cm-1": 60, "symmetry": "Eg", "relative_intensity": null, "raman_active": true, "kinetic_energy": "F 62%, Pd 28%", "motion": "turns Pd₂F₁₁ groups"}, {"frequency_cm-1": 77, "symmetry": "Eg", "relative_intensity": null, "raman_active": true, "kinetic_energy": "F 93%", "motion": "turns Pd₂F₁₁ groups"}, {"frequency_cm-1": 85, "symmetry": "B1g", "relative_intensity": null, "raman_active": true, "kinetic_energy": "F 75%, Pd 25%", "motion": "turns Pd₂F₁₁ groups"}, {"frequency_cm-1": 87, "symmetry": "A2g", "relative_intensity": null, "raman_active": false, "kinetic_energy": "La 52%, Pd 31%, F 17%"}, {"frequency_cm-1": 90, "symmetry": "B1u", "relative_intensity": null, "raman_active": false, "kinetic_energy": "F 67%, Pd 33%", "motion": "shifts Pd₂F₁₁ groups"}, {"frequency_cm-1": 102, "symmetry": "Eu (⊥ c)", "relative_intensity": 4, "raman_active": false, "kinetic_energy": "Pd 47%, F 35%, La 18%", "motion": "shifts Pd₂F₁₁ groups"}, {"frequency_cm-1": 114, "symmetry": "Eg", "relative_intensity": null, "raman_active": true, "kinetic_energy": "La 69%, F 31%"}, {"frequency_cm-1": 116, "symmetry": "A1u", "relative_intensity": null, "raman_active": false, "kinetic_energy": "F 100%", "motion": "bends Pd₂F₁₁ groups"}, {"frequency_cm-1": 116, "symmetry": "A2u (∥ c)", "relative_intensity": 10, "raman_active": false, "kinetic_energy": "La 60%, F 36%"}, {"frequency_cm-1": 126, "symmetry": "Eu (⊥ c)", "relative_intensity": 0, "raman_active": false, "kinetic_energy": "F 82%", "motion": "bends Pd₂F₁₁ groups"}, {"frequency_cm-1": 147, "symmetry": "A2g", "relative_intensity": null, "raman_active": false, "kinetic_energy": "F 57%, La 28%, Pd 15%", "motion": "turns Pd₂F₁₁ groups"}, {"frequency_cm-1": 151, "symmetry": "A1g", "relative_intensity": null, "raman_active": true, "kinetic_energy": "F 53%, Pd 47%", "motion": "stretches Pd–F symmetrically"}, {"frequency_cm-1": 151, "symmetry": "B1g", "relative_intensity": null, "raman_active": true, "kinetic_energy": "F 86%", "motion": "bends Pd₂F₁₁ groups"}, {"frequency_cm-1": 156, "symmetry": "B1u", "relative_intensity": null, "raman_active": false, "kinetic_energy": "F 85%", "motion": "bends Pd₂F₁₁ groups"}, {"frequency_cm-1": 166, "symmetry": "B2g", "relative_intensity": null, "raman_active": true, "kinetic_energy": "F 63%, Pd 37%", "motion": "bends Pd₂F₁₁ groups"}, {"frequency_cm-1": 172, "symmetry": "Eu (⊥ c)", "relative_intensity": 34, "raman_active": false, "kinetic_energy": "F 51%, La 38%"}, {"frequency_cm-1": 180, "symmetry": "Eg", "relative_intensity": null, "raman_active": true, "kinetic_energy": "F 77%", "motion": "bends Pd₂F₁₁ groups"}, {"frequency_cm-1": 186, "symmetry": "A2g", "relative_intensity": null, "raman_active": false, "kinetic_energy": "F 78%, La 16%", "motion": "bends Pd₂F₁₁ groups"}, {"frequency_cm-1": 189, "symmetry": "A2u (∥ c)", "relative_intensity": 8, "raman_active": false, "kinetic_energy": "F 84%", "motion": "bends Pd₂F₁₁ groups"}, {"frequency_cm-1": 194, "symmetry": "Eu (⊥ c)", "relative_intensity": 0, "raman_active": false, "kinetic_energy": "F 98%", "motion": "bends Pd₂F₁₁ groups"}, {"frequency_cm-1": 208, "symmetry": "A2g", "relative_intensity": null, "raman_active": false, "kinetic_energy": "F 94%", "motion": "bends Pd₂F₁₁ groups"}, {"frequency_cm-1": 208, "symmetry": "Eu (⊥ c)", "relative_intensity": 0, "raman_active": false, "kinetic_energy": "F 93%", "motion": "bends Pd₂F₁₁ groups"}, {"frequency_cm-1": 209, "symmetry": "B2g", "relative_intensity": null, "raman_active": true, "kinetic_energy": "F 87%", "motion": "bends Pd₂F₁₁ groups"}, {"frequency_cm-1": 226, "symmetry": "Eg", "relative_intensity": null, "raman_active": true, "kinetic_energy": "F 92%", "motion": "bends Pd₂F₁₁ groups"}, {"frequency_cm-1": 227, "symmetry": "A2u (∥ c)", "relative_intensity": 0, "raman_active": false, "kinetic_energy": "F 99%", "motion": "bends Pd₂F₁₁ groups"}, {"frequency_cm-1": 229, "symmetry": "B1u", "relative_intensity": null, "raman_active": false, "kinetic_energy": "F 90%", "motion": "bends Pd₂F₁₁ groups"}, {"frequency_cm-1": 229, "symmetry": "A1g", "relative_intensity": null, "raman_active": true, "kinetic_energy": "F 98%", "motion": "bends Pd₂F₁₁ groups"}, {"frequency_cm-1": 246, "symmetry": "Eu (⊥ c)", "relative_intensity": 0, "raman_active": false, "kinetic_energy": "F 88%", "motion": "bends Pd₂F₁₁ groups"}, {"frequency_cm-1": 249, "symmetry": "A1u", "relative_intensity": null, "raman_active": false, "kinetic_energy": "F 100%", "motion": "bends Pd₂F₁₁ groups"}, {"frequency_cm-1": 250, "symmetry": "B1g", "relative_intensity": null, "raman_active": true, "kinetic_energy": "F 72%, Pd 28%", "motion": "bends Pd₂F₁₁ groups"}, {"frequency_cm-1": 254, "symmetry": "B2u", "relative_intensity": null, "raman_active": false, "kinetic_energy": "F 100%", "motion": "bends Pd₂F₁₁ groups"}, {"frequency_cm-1": 255, "symmetry": "Eg", "relative_intensity": null, "raman_active": true, "kinetic_energy": "F 98%", "motion": "bends Pd₂F₁₁ groups"}, {"frequency_cm-1": 262, "symmetry": "A2u (∥ c)", "relative_intensity": 2, "raman_active": false, "kinetic_energy": "F 75%, Pd 22%", "motion": "bends Pd₂F₁₁ groups"}, {"frequency_cm-1": 273, "symmetry": "Eu (⊥ c)", "relative_intensity": 6, "raman_active": false, "kinetic_energy": "F 79%, Pd 21%", "motion": "bends Pd₂F₁₁ groups"}, {"frequency_cm-1": 280, "symmetry": "Eg", "relative_intensity": null, "raman_active": true, "kinetic_energy": "F 79%, Pd 18%", "motion": "bends Pd₂F₁₁ groups"}, {"frequency_cm-1": 285, "symmetry": "B1u", "relative_intensity": null, "raman_active": false, "kinetic_energy": "F 85%", "motion": "bends Pd₂F₁₁ groups"}, {"frequency_cm-1": 289, "symmetry": "A2g", "relative_intensity": null, "raman_active": false, "kinetic_energy": "F 87%", "motion": "bends Pd₂F₁₁ groups"}, {"frequency_cm-1": 291, "symmetry": "B1g", "relative_intensity": null, "raman_active": true, "kinetic_energy": "F 95%", "motion": "bends Pd₂F₁₁ groups"}, {"frequency_cm-1": 297, "symmetry": "Eu (⊥ c)", "relative_intensity": 4, "raman_active": false, "kinetic_energy": "F 88%", "motion": "bends Pd₂F₁₁ groups"}, {"frequency_cm-1": 306, "symmetry": "B2g", "relative_intensity": null, "raman_active": true, "kinetic_energy": "F 68%, Pd 32%", "motion": "bends Pd₂F₁₁ groups"}, {"frequency_cm-1": 311, "symmetry": "A1g", "relative_intensity": null, "raman_active": true, "kinetic_energy": "F 66%, Pd 34%", "motion": "bends Pd₂F₁₁ groups"}, {"frequency_cm-1": 515, "symmetry": "Eu (⊥ c)", "relative_intensity": 61, "raman_active": false, "kinetic_energy": "F 93%", "motion": "stretches Pd–F antisymmetrically"}, {"frequency_cm-1": 538, "symmetry": "B2u", "relative_intensity": null, "raman_active": false, "kinetic_energy": "F 100%", "motion": "stretches Pd–F antisymmetrically"}, {"frequency_cm-1": 541, "symmetry": "A2u (∥ c)", "relative_intensity": 89, "raman_active": false, "kinetic_energy": "F 69%, Pd 31%", "motion": "stretches Pd–F antisymmetrically"}, {"frequency_cm-1": 544, "symmetry": "A2g", "relative_intensity": null, "raman_active": false, "kinetic_energy": "F 67%, Pd 33%", "motion": "stretches Pd–F antisymmetrically"}, {"frequency_cm-1": 545, "symmetry": "Eg", "relative_intensity": null, "raman_active": true, "kinetic_energy": "F 94%", "motion": "stretches Pd–F antisymmetrically"}, {"frequency_cm-1": 549, "symmetry": "Eu (⊥ c)", "relative_intensity": 100, "raman_active": false, "kinetic_energy": "F 72%, Pd 28%", "motion": "stretches Pd–F antisymmetrically"}, {"frequency_cm-1": 557, "symmetry": "B1g", "relative_intensity": null, "raman_active": true, "kinetic_energy": "F 72%, Pd 28%", "motion": "stretches Pd–F antisymmetrically"}, {"frequency_cm-1": 559, "symmetry": "B1u", "relative_intensity": null, "raman_active": false, "kinetic_energy": "F 73%, Pd 27%", "motion": "stretches Pd–F antisymmetrically"}, {"frequency_cm-1": 560, "symmetry": "Eg", "relative_intensity": null, "raman_active": true, "kinetic_energy": "F 76%, Pd 24%", "motion": "stretches Pd–F antisymmetrically"}, {"frequency_cm-1": 567, "symmetry": "B2g", "relative_intensity": null, "raman_active": true, "kinetic_energy": "F 100%", "motion": "stretches Pd–F"}, {"frequency_cm-1": 583, "symmetry": "Eu (⊥ c)", "relative_intensity": 1, "raman_active": false, "kinetic_energy": "F 98%", "motion": "stretches Pd–F"}, {"frequency_cm-1": 599, "symmetry": "A1u", "relative_intensity": null, "raman_active": false, "kinetic_energy": "F 100%", "motion": "stretches Pd–F antisymmetrically"}, {"frequency_cm-1": 607, "symmetry": "A1g", "relative_intensity": null, "raman_active": true, "kinetic_energy": "F 100%", "motion": "stretches Pd–F"}, {"frequency_cm-1": 683, "symmetry": "Eu (⊥ c)", "relative_intensity": 8, "raman_active": false, "kinetic_energy": "F 85%, Pd 15%", "motion": "stretches Pd–F antisymmetrically"}, {"frequency_cm-1": 687, "symmetry": "B2g", "relative_intensity": null, "raman_active": true, "kinetic_energy": "F 82%, Pd 18%", "motion": "stretches Pd–F"}, {"frequency_cm-1": 688, "symmetry": "A1g", "relative_intensity": null, "raman_active": true, "kinetic_energy": "F 83%, Pd 17%", "motion": "stretches Pd–F"}]}}, "structure": {"cell": {"a": 8.854, "c": 10.562}, "sites": [["La", "4a", 0, 0, 0.25], ["Pd", "8h", 0.1615, 0.6615, 0], ["F", "4d", 0, 0.5, 0], ["F", "8h", 0.3082, 0.8082, 0], ["F", "32m", 0.0589, 0.2257, 0.3708]], "relaxed_in": "r²SCAN", "starting_structure": "a calculated one from the Alexandria database"}, "ground_state": {"method": "r²SCAN", "program": "dft", "energy_above_hull_meV_per_atom": 29, "magnetic_order": "none"}, "notes_on_the_results": {"notes": ["The second strongest line, at 541 cm⁻¹, is 89% as strong as the strongest, so a small error could make them change places. No line or strength counts as a value, since the structure is unstable.", "The Born charges, as means over directions and each element's atoms, are 4.97 for La, 3.45 for Pd and −1.08 for F. A line's dipole needn't follow from the mean Born charges, since their principal values run from −3.64 to −0.24 for F.", "An imaginary frequency means that in r²SCAN the crystal would distort along that vibration. Moving the atoms along the vibration at 61i cm⁻¹ would lower the space group to I-42m."]}, "run_times": {"this_property": ["r²SCAN DFPT Γ-point phonons, permittivity and Born charges with their ground state (28 atoms, 45 k-points, further k-points of its own for the field's response): 6.5 min on 16 vCPUs (Intel Xeon)."]}}